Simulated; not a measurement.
{"formula": "AgAu4Sn", "space_group": "C2/m", "property": "orbital make-up of the electronic states", "method": {"name": "r²SCAN, with Löwdin's projections of the states", "program": "our DFT code", "known_error": "In our tests on 61 crystals, our DFT code and VASP agreed within 0.05 eV on a centre and 1 point on a share nine times in ten, but another choice of orbitals often changes a share by 10 to 60% of itself, and typically moves a centre by 0.1 eV, or by 0.3 for an early metal's d and 0.7 for a metal's p."}, "notes": ["Our DFT code projects the states on free atoms' orbitals, made orthogonal by Löwdin's method, and our own script averages over energy, so counts and shares are approximate.", "A shell's centre is the mean energy of the middle 80% of its filled states, over all its element's atoms, and its marks are the means around their 10% and 90% points. Its count includes its share of the bonds, so a formally empty shell has one too.", "Energies are from the Fermi level, and states are counted down to −12 eV, or −17 for Sn 5s and Sn 5p. A shell may have gaps between its marks, so its centre is a mean and needn't be a level. Weight in a distant band can pull a mark far out, and the centre too.", "Densities of states are of both spins, and are converged to about 5%, except beside narrow peaks and in dips. Those at the Fermi level are averaged over about 0.1 eV, so beside a steep edge they take in its tail.", "These states are calculated without spin–orbit coupling, which would split Au 5d and Sn 5p."], "caution": "Some of these results are doubtful; see the notes after them.", "values": {"filled_shells": {"Ag 4d": {"electrons_per_atom": 9.9, "centre_eV": -4.76, "lower_mark_eV": -6.3, "upper_mark_eV": -3.1}, "Au 5d": {"electrons_per_atom": 9.7, "centre_eV": -4.53, "lower_mark_eV": -6.3, "upper_mark_eV": -2.8}, "Sn 5s": {"electrons_per_atom": 1.7, "centre_eV": -7.33, "lower_mark_eV": -10.1, "upper_mark_eV": -1.2}, "Sn 5p": {"electrons_per_atom": 2.9, "centre_eV": -4.19, "lower_mark_eV": -7.3, "upper_mark_eV": -0.6}}, "states_at_the_fermi_level_per_eV_per_atom": 0.3, "mean_states_per_eV_per_atom_in_ranges_from_the_fermi_level": {"−1.5 to 0 eV": 0.32, "−0.3 to 0 eV": 0.3, "0 to 0.3 eV": 0.31, "0 to 1.5 eV": 0.3}, "shares_at_the_fermi_level_percent": {"Sn 5p": 26, "Au 5d": 18, "Sn 5s": 7, "Ag 4d": 3, "the rest": 46}, "states_at_the_fermi_level_per_eV_per_atom_of_its_element": {"Ag 4d": 0.06, "Au 5d": 0.081, "Sn 5s": 0.13, "Sn 5p": 0.48}}, "structure": {"cell": {"a": 9.446, "b": 4.046, "c": 6.123, "beta": 108.97}, "sites": [["Ag", "2a", 0, 0, 0], ["Au", "4i", 0.3353, 0, 0.1601], ["Au", "4i", 0.332, 0, 0.6753], ["Sn", "2c", 0, 0, 0.5]], "relaxed_in": "r²SCAN", "starting_structure": "a calculated one from the Alexandria database"}, "ground_state": {"method": "r²SCAN", "program": "our DFT code", "energy_above_hull_meV_per_atom": 61, "magnetic_order": "none"}, "notes_on_the_results": {"notes": ["Within 1.5 eV of the Fermi level the density of states, per eV and atom and averaged over about 0.1 eV, is highest (0.36) at −1.20 eV. Within 1.5 eV of the Fermi level it is lowest (0.25) at +0.60 eV.", "The rest of the states lies in shells that aren't named, such as most elements' outer s, or in no orbital, as between the atoms. At the Fermi level it is so large that the named shells are a poor description. Most metals' empty p shells aren't projected on, so their neighbours' counts and shares take in part of that weight.", "The remaining notes are on the crystal's structure and ground state.", "Another structure of this formula, one from Alexandria in space group C2/m too but with its atoms arranged differently, lies 7 meV per atom below the crystal."]}, "run_times": {"this_property": ["Our DFT code, r²SCAN single point with density of states (6 atoms, 600 k-points, 3,888-point k-mesh for the density of states): 58 s on 16 vCPUs (Intel Xeon)."]}}